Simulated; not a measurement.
{"material": "amorphous SiO₂/largely crystalline HfO₂ with an oxide layer of 50% Al and 50% Ce, at 10.9×10¹⁴ cations/cm²", "family": "thinner and thicker dipole layers between amorphous silica and largely crystalline hafnia", "design": {"dopant": "Al", "codopant": "Ce", "share": 50, "cations": 12}, "added_cations_1e14_per_cm2": {"Al": 5.44, "Ce": 5.44}, "method": "Learned potentials made this structure. NEP89 quenched the two films, and PET-MAD relaxed them, and then, with every mass set to 25 u, melted the middle of the stack at 5000 K, held it at 3200 K for 4.5 ps, cooled it to 1400 K in 9 ps and then to 100 K, and relaxed it. r²SCAN at 500 eV (PAW, Γ point, dipole correction) then relaxed it for up to 12 steps, towards 0.12 eV/Å. Atoms tagged 0 stayed where the potentials put them, and those tagged 2 moved as one body. The undoped stacks' and crystalline oxides' values were calculated beforehand in the DFT code, with the same PAW files. A threshold shift is the vacuum step of a blank, which is the same stack with a layer of HfO₂, less this stack's. The blank's layer has as many cations as this one. What HSE06 adds to the blank is taken from a blank with eight. No cell was tested for whether bonds still join the silica to the hafnia.", "check_against_measurements": "At this dose the method failed its check. With La, Al and Y, mean shifts from the blank were 0.37 V off, where predicting no shift gives 0.29, though the three came out in the measured order. From the stack with no layer, which wasn't the check's zero, they were 0.20 V off. The measured values were interpolated or scaled from other doses, and the other elements and quantities are unchecked at this one. Measured with Al alone, in other stacks: +40 mV for each 10¹⁴/cm² (Suarez-Segovia et al., IEEE Electron Device Letters), and +0.12 V for 0.56 nm of its oxide (Zheng et al., IEEE Transactions on Electron Devices, 2022). No measured shift was compared for Ce.", "limits": "There is no silicon channel, gate metal or fixed charge, and the layer was put at the interface by hand. The potentials have no explicit long-range electrostatics. PET-MAD's energies favour large dipoles more than r²SCAN's do, so it probably exaggerates differences between layers. The slab's free faces can set its gap. The melt's height is fixed by an assumed volume for each oxide, which the added thickness mostly repeats.", "note": "This is one small glass. Its step scatters from glass to glass by 0.6 to 1.2 V, depending on the layer, so only the mean of many is a prediction. A state's shares are as the DFT code divides it among the atoms, and another division would give other shares.", "zero_of_the_shifts": "The blank only adds HfO₂ to HfO₂, which should shift nothing, yet its vacuum step lies 0.41 ± 0.05 V from that of the stack with no layer, for an unknown cause. So the zero of these shifts is unsure by about that much, and those from the blank were mostly more negative than the measured ones.", "threshold_shift_of_all_cells_V": {"mean": -0.475, "standard_error": 0.065, "cells": 122, "mean_from_the_stack_with_no_layer": -0.058}, "r2SCAN": {"vacuum_step_hafnia_less_silica_eV": -1.231, "slab_gap_eV": 1.309, "highest_filled_state_shares": {"O": 0.95, "Si": 0.0, "Hf": 0.04, "Ce": 0.0, "Al": 0.0}, "lowest_empty_state_shares": {"O": 0.04, "Si": 0.0, "Hf": 0.0, "Ce": 0.96, "Al": 0.0}, "threshold_shift_V": -0.573, "largest_force_left_eV_per_angstrom": 0.091, "dopants": {"Al": {"effective_coordination_number": 4.09, "oxygen_bond_angstrom": 1.783, "share_of_its_oxygens_on_Si": 0.45, "share_of_its_oxygens_on_Hf": 0.5}, "Ce": {"effective_coordination_number": 4.41, "oxygen_bond_angstrom": 2.198, "share_of_its_oxygens_on_Si": 0.38, "share_of_its_oxygens_on_Hf": 0.54}}, "Si_O_Si_bridges": 39, "oxygens_on_one_Si": 18, "O_O_bonds": 0}, "structure_from_the_learned_potentials": {"cell_angstrom": [10.5, 10.5, 30.0], "elements": "O O Si O O O O O O Si Si O Si Si Si O O O Si O O O Si O O O Si Si O O Si O O O Si O Si O O Si O O O O O Si O Si O Si Si O O Si Si Si O O O O O Si O O O O Si Si O O O O Hf Hf O Hf O O Hf O Hf O O Hf Hf O Hf O Hf O O O O O O Hf O O O O O Hf O Hf O O Hf Hf O O Hf O O O O O O O O O Hf O O O O Hf O O Hf Hf Hf O O Hf O Hf Hf O O O O O Hf O Ce O Ce Ce O O Al Ce O O O O Ce O O O O Al O O Ce O O Al O Al Al O O O O Al O", "tags": "100001000111110101000100000111101001000111011101100111001001000100101010111212121111222121222211111122111121212122212122121122121111222222221122111111111111111111111111111111111", "positions_angstrom": [[5.451, 4.495, 10.024], [2.27, 1.735, 8.257], [4.449, 5.534, 6.06], [8.019, 7.15, 5.067], [8.524, 3.012, 6.292], [9.448, 4.447, 10.822], [5.318, 6.712, 5.319], [0.569, 9.319, 8.507], [6.514, 10.289, 7.557], [2.294, 2.764, 9.528], [10.391, 5.473, 11.65], [5.538, 8.623, 9.338], [5.326, 4.816, 11.593], [0.719, 7.077, 15.026], [6.81, 8.898, 8.375], [5.072, 3.403, 12.336], [5.598, 1.404, 5.694], [8.307, 9.046, 9.011], [6.651, 0.181, 5.959], [6.735, 7.722, 7.265], [9.37, 0.597, 7.711], [8.003, 3.179, 19.424], [8.494, 4.187, 7.404], [1.124, 5.967, 8.183], [9.398, 8.479, 6.758], [2.342, 7.92, 7.036], [1.857, 1.486, 6.669], [9.75, 3.084, 10.019], [2.534, 3.02, 13.186], [6.559, 7.817, 17.435], [8.584, 0.763, 11.956], [7.057, 4.287, 8.104], [6.623, 5.567, 12.203], [2.818, 5.676, 5.966], [5.484, 4.293, 8.449], [2.736, 4.324, 9.22], [4.62, 2.615, 6.192], [8.17, 0.663, 5.522], [8.886, 5.684, 6.988], [3.924, 8.657, 9.634], [5.25, 7.229, 13.723], [7.233, 5.876, 14.809], [1.88, 10.378, 6.438], [3.145, 7.163, 9.511], [0.818, 2.724, 10.169], [2.143, 5.834, 9.464], [4.791, 5.529, 7.655], [8.075, 1.916, 14.856], [3.907, 8.92, 11.23], [1.972, 9.331, 7.671], [1.638, 6.504, 6.716], [8.946, 1.82, 10.704], [10.007, 6.127, 15.568], [6.767, 6.645, 13.428], [9.27, 1.555, 6.388], [6.573, 7.714, 5.645], [1.344, 5.83, 10.873], [0.367, 1.914, 6.11], [4.869, 4.063, 5.46], [3.314, 2.267, 10.672], [4.868, 2.918, 7.794], [9.285, 6.987, 6.106], [3.149, 9.836, 8.663], [8.703, 1.535, 13.393], [9.59, 3.572, 8.432], [6.321, 9.27, 5.172], [3.754, 2.482, 12.224], [9.541, 9.507, 8.014], [9.7, 6.897, 11.69], [3.066, 2.214, 5.872], [3.988, 5.701, 11.835], [0.346, 6.641, 5.714], [2.572, 4.004, 17.339], [6.57, 1.459, 19.123], [9.937, 0.411, 21.372], [3.05, 0.742, 23.396], [8.278, 0.134, 18.939], [8.299, 9.834, 22.917], [2.698, 7.929, 17.818], [6.548, 7.429, 24.93], [9.269, 2.031, 20.362], [10.336, 8.77, 20.468], [4.386, 8.045, 19.259], [4.483, 9.459, 20.768], [10.049, 5.99, 23.407], [3.045, 4.616, 24.881], [8.303, 3.325, 24.503], [3.207, 5.927, 17.538], [4.801, 8.577, 24.501], [10.415, 5.897, 21.248], [1.301, 7.106, 23.115], [4.798, 1.86, 23.11], [4.8, 7.108, 23.112], [3.047, 9.866, 24.864], [3.588, 2.453, 18.177], [8.317, 9.469, 20.72], [5.96, 5.421, 18.35], [0.281, 1.329, 19.169], [10.424, 3.147, 21.307], [9.112, 8.819, 17.023], [10.048, 7.428, 24.93], [3.05, 5.989, 23.407], [2.928, 0.862, 21.114], [1.368, 4.352, 20.761], [1.697, 9.7, 18.516], [4.418, 4.069, 16.059], [6.549, 5.992, 23.404], [7.157, 9.598, 16.671], [10.053, 2.175, 24.924], [3.586, 0.979, 15.627], [8.3, 8.58, 24.502], [8.448, 5.174, 17.357], [8.304, 4.584, 22.924], [1.304, 1.86, 23.105], [1.295, 9.831, 22.917], [7.275, 0.83, 21.049], [6.552, 9.872, 24.873], [5.988, 5.751, 21.025], [4.805, 9.832, 22.918], [10.054, 4.618, 24.881], [1.238, 10.391, 20.411], [3.05, 2.172, 24.93], [4.846, 0.514, 19.668], [1.191, 6.955, 18.934], [4.795, 4.582, 22.924], [4.799, 3.325, 24.505], [1.229, 4.18, 18.798], [6.55, 4.618, 24.875], [1.235, 7.338, 20.89], [6.227, 7.099, 19.461], [5.101, 2.158, 16.273], [0.718, 0.588, 15.553], [8.298, 7.109, 23.113], [10.051, 0.74, 23.397], [6.549, 2.178, 24.926], [1.3, 8.575, 24.501], [6.549, 0.743, 23.398], [3.052, 7.426, 24.933], [10.049, 9.87, 24.872], [8.301, 1.86, 23.11], [3.183, 9.109, 13.768], [5.489, 2.882, 20.252], [1.302, 3.324, 24.503], [1.3, 4.58, 22.922], [5.607, 9.77, 13.032], [1.176, 7.852, 16.391], [3.062, 7.369, 12.691], [10.355, 0.153, 17.287], [4.042, 8.024, 16.366], [0.269, 4.741, 13.033], [4.891, 4.334, 21.093], [5.085, 6.28, 16.287], [9.521, 9.941, 12.04], [6.381, 9.558, 14.89], [7.685, 7.936, 13.079], [2.584, 8.837, 20.946], [9.667, 6.998, 17.994], [6.378, 8.718, 20.883], [6.515, 2.839, 17.536], [0.252, 8.097, 13.86], [2.739, 5.99, 21.294], [1.585, 4.296, 14.088], [7.022, 0.259, 11.826], [8.674, 3.352, 15.251], [2.284, 0.602, 14.213], [1.987, 6.129, 14.435], [8.219, 7.596, 19.565], [7.247, 4.236, 18.239], [8.466, 0.765, 16.004], [9.403, 8.294, 12.656], [3.853, 2.074, 19.942], [4.086, 1.006, 12.808], [5.926, 0.448, 17.393], [6.437, 1.926, 14.81], [3.244, 3.554, 20.8], [8.624, 5.027, 15.569], [1.552, 3.653, 15.7]]}, "structure_after_r2SCAN": {"cell_angstrom": [10.5, 10.5, 30.0], "elements": "O O Si O O O O O O Si Si O Si Si Si O O O Si O O O Si O O O Si Si O O Si O O O Si O Si O O Si O O O O O Si O Si O Si Si O O Si Si Si O O O O O Si O O O O Si Si O O O O Hf Hf O Hf O O Hf O Hf O O Hf Hf O Hf O Hf O O O O O O Hf O O O O O Hf O Hf O O Hf Hf O O Hf O O O O O O O O O Hf O O O O Hf O O Hf Hf Hf O O Hf O Hf Hf O O O O O Hf O Ce O Ce Ce O O Al Ce O O O O Ce O O O O Al O O Ce O O Al O Al Al O O O O Al O", "tags": "100001000111110101000100000111101001000111011101100111001001000100101010111212121111222121222211111122111121212122212122121122121111222222221122111111111111111111111111111111111", "positions_angstrom": [[5.395, 4.558, 10.012], [2.27, 1.735, 8.257], [4.449, 5.534, 6.06], [8.019, 7.15, 5.067], [8.524, 3.012, 6.292], [9.417, 4.572, 10.74], [5.318, 6.712, 5.319], [0.569, 9.319, 8.507], [6.514, 10.289, 7.557], [2.235, 2.782, 9.529], [10.26, 5.683, 11.548], [5.54, 8.611, 9.34], [5.19, 4.976, 11.549], [0.516, 7.336, 14.899], [6.81, 8.898, 8.375], [4.964, 3.584, 12.339], [5.598, 1.404, 5.694], [8.307, 9.048, 9.012], [6.651, 0.181, 5.959], [6.735, 7.722, 7.265], [9.37, 0.597, 7.711], [7.58, 3.643, 19.223], [8.494, 4.187, 7.404], [1.124, 5.967, 8.183], [9.398, 8.479, 6.758], [2.342, 7.92, 7.036], [1.857, 1.486, 6.669], [9.713, 3.165, 10.014], [2.397, 3.254, 13.109], [6.202, 8.266, 17.284], [8.361, 0.953, 11.877], [7.057, 4.287, 8.104], [6.462, 5.792, 12.126], [2.818, 5.676, 5.966], [5.484, 4.293, 8.449], [2.672, 4.354, 9.28], [4.62, 2.615, 6.192], [8.17, 0.663, 5.522], [8.886, 5.684, 6.988], [3.93, 8.675, 9.603], [5.046, 7.506, 13.587], [6.992, 6.203, 14.723], [1.88, 10.378, 6.438], [3.141, 7.194, 9.499], [0.763, 2.726, 10.192], [2.119, 5.883, 9.474], [4.791, 5.529, 7.655], [7.753, 2.291, 14.702], [3.859, 9.023, 11.178], [1.972, 9.331, 7.671], [1.638, 6.504, 6.716], [8.808, 1.974, 10.651], [9.78, 6.437, 15.463], [6.56, 6.904, 13.317], [9.27, 1.555, 6.388], [6.573, 7.714, 5.645], [1.246, 6.028, 10.833], [0.367, 1.914, 6.11], [4.869, 4.063, 5.46], [3.259, 2.309, 10.682], [4.868, 2.918, 7.794], [9.285, 6.987, 6.106], [3.149, 9.836, 8.663], [8.369, 1.792, 13.276], [9.59, 3.572, 8.432], [6.321, 9.27, 5.172], [3.651, 2.664, 12.221], [9.541, 9.507, 8.014], [9.511, 7.082, 11.517], [3.066, 2.214, 5.872], [3.831, 5.828, 11.775], [0.346, 6.641, 5.714], [2.228, 4.472, 17.183], [6.152, 1.939, 18.919], [9.548, 0.918, 21.133], [2.627, 1.257, 23.168], [7.79, 0.505, 18.659], [7.876, 10.349, 22.689], [2.41, 8.403, 17.646], [6.125, 7.944, 24.702], [8.873, 2.543, 20.153], [9.966, 9.309, 20.166], [4.049, 8.528, 19.058], [4.126, 9.93, 20.565], [9.626, 6.505, 23.179], [2.622, 5.131, 24.653], [7.88, 3.84, 24.276], [2.909, 6.398, 17.379], [4.378, 9.092, 24.273], [10.01, 6.453, 20.978], [0.878, 7.621, 22.887], [4.375, 2.376, 22.882], [4.377, 7.623, 22.884], [2.624, 10.381, 24.636], [3.188, 2.92, 18.012], [7.943, 9.959, 20.486], [5.59, 5.883, 18.18], [-0.171, 1.818, 18.891], [10.048, 3.672, 21.04], [8.839, 9.222, 16.909], [9.625, 7.943, 24.702], [2.627, 6.504, 23.179], [2.459, 1.458, 20.89], [0.954, 4.925, 20.509], [1.327, 10.218, 18.224], [4.026, 4.493, 15.841], [6.126, 6.507, 23.176], [6.862, 10.052, 16.63], [9.63, 2.69, 24.696], [3.175, 1.35, 15.539], [7.877, 9.095, 24.274], [8.123, 5.589, 17.222], [7.882, 5.099, 22.696], [0.881, 2.375, 22.877], [0.872, 10.347, 22.689], [6.926, 1.34, 20.797], [6.129, 10.387, 24.645], [5.614, 6.246, 20.847], [4.382, 10.348, 22.69], [9.631, 5.133, 24.653], [0.848, 10.944, 20.131], [2.626, 2.687, 24.702], [4.438, 1.009, 19.515], [0.895, 7.48, 18.788], [4.372, 5.097, 22.697], [4.376, 3.84, 24.277], [0.783, 4.763, 18.54], [6.127, 5.134, 24.647], [0.849, 7.917, 20.75], [5.892, 7.573, 19.284], [4.718, 2.57, 16.061], [0.305, 0.742, 15.14], [7.875, 7.624, 22.885], [9.628, 1.256, 23.169], [6.126, 2.693, 24.698], [0.877, 9.091, 24.274], [6.126, 1.258, 23.17], [2.629, 7.941, 24.705], [9.626, 10.385, 24.644], [7.878, 2.375, 22.882], [2.939, 9.302, 13.577], [5.086, 3.376, 20.079], [0.879, 3.84, 24.275], [0.877, 5.096, 22.694], [5.44, 9.952, 12.917], [0.899, 8.21, 16.217], [2.834, 7.533, 12.564], [10.05, 0.607, 17.021], [3.721, 8.482, 16.165], [0.13, 5.028, 12.965], [4.496, 4.847, 20.878], [4.761, 6.715, 16.114], [9.331, 10.159, 11.988], [6.243, 9.888, 14.782], [7.49, 8.17, 12.924], [2.201, 9.409, 20.665], [9.402, 7.4, 17.872], [6.02, 9.204, 20.677], [6.086, 3.322, 17.332], [0.1, 8.26, 13.642], [2.337, 6.552, 21.079], [1.428, 4.531, 14.0], [6.825, 0.422, 11.661], [8.408, 3.712, 15.062], [2.02, 0.777, 14.041], [1.826, 6.381, 14.395], [7.884, 8.031, 19.384], [6.854, 4.694, 18.044], [8.149, 1.2, 15.898], [9.214, 8.483, 12.498], [3.449, 2.594, 19.776], [3.978, 1.209, 12.856], [5.53, 0.904, 17.197], [6.122, 2.337, 14.676], [2.839, 4.134, 20.532], [8.383, 5.366, 15.467], [1.214, 3.93, 15.601]]}, "run_times": ["melt and quench of 2 cells with the learned potential PET-MAD, 64 runs (177 atoms): 2,208 to 4,843 s each on 4 vCPUs (AMD EPYC, Intel Xeon).", "r²SCAN relaxation, 127 runs (177 atoms): 506 to 12,526 s each on 16 vCPUs (AMD EPYC, Intel Xeon).", "HSE06 single point, 4 runs (177 atoms): 598 to 713 s each on 16 vCPUs (AMD EPYC).", "r²SCAN relaxation, with no result as it passed its time limit: 21,604 s on 16 vCPUs (AMD EPYC)."]}